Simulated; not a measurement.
{"formula": "SrHfS3", "space_group": "Pnma", "property": "point defect", "of": {"defect": "Hf vacancy"}, "method": {"name": "r²SCAN supercell at one k-point, searched from several starting structures in PBEsol, corrected for its size, and set against HSE06's band edges", "program": "VASP 6.6.1, with our DFT code for the band edges and the permittivity, and pydefect 0.10.1 for the correction", "known_error": "This sort of defect wasn't checked systematically, but donors' levels deeper than 0.1 eV were 0.4 eV from measured ones on average, and anion vacancies' 0.6 eV; formation energies were 0.5 eV off for Schottky and Frenkel pairs, nearly all in halides, and a like calculation of neutral oxygen vacancies was 0.8 eV off."}, "notes": ["Charges from +4 to −4 were calculated, in a supercell of 60 atoms whose images lie 9.8 Å apart. There, at one mean-value k-point, away from Γ, VASP relaxed 69 defect structures with PBEsol, and then, with r²SCAN, the best at each charge that the defect held. A relaxation stops, often at its first step in the second functional, once it is predicted to gain under 4 meV more in the first or 8 meV in the second, and that gain is counted. One that runs out of steps may have up to 50 meV left. The size correction (after Kumagai and Oba) uses a static permittivity of 36 to 40 by axis.", "At a charge of −2 or above, the vacancy's holes can bond the anions around it in many ways. So further starting structures brought those anions together, or moved one towards the empty site. The most promising new structures, if any, were also relaxed in r²SCAN, and count where it finds them clearly lower. A still lower one isn't ruled out.", "Only the nearest neighbours are listed, so longer bonds may be left out.", "The remaining notes are on the crystal's structure and ground state.", "The gap in r²SCAN is typically 20 to 30% too narrow, by our tests.", "With spin–orbit coupling a gap in r²SCAN is usually too narrow, so it needn't be nearer the real one than the gap without."], "caution": "The crystal's structure or ground state is in some doubt; see the notes after the results.", "values": {"host_band_gap_eV": 2.32, "stable_charges": [4, 2, 0, -4], "transition_levels": [{"charges": "+4/+2", "above_valence_band_eV": 0.5, "below_conduction_band_eV": 1.82}, {"charges": "+2/0", "above_valence_band_eV": 0.74, "below_conduction_band_eV": 1.58}, {"charges": "0/-4", "above_valence_band_eV": 1.27, "below_conduction_band_eV": 1.06}], "formation_energy_with_fermi_level_at_valence_band_top_eV": {"+4": -0.33, "+3": 0.41, "+2": 0.67, "+1": 1.75, "0": 2.15, "-1": 3.94, "-2": 5.35, "-4": 7.22}, "formation_energy_with_fermi_level_in_mid_gap_eV": 2.15, "growth_for_these_energies": {"favours_the_defect": "most", "chemical_potentials_from_elements_at_0_K_eV": {"Hf": -5.52}, "in_equilibrium_with": ["elemental S", "solid SrS from the Materials Project"]}, "opposite_growth": {"chemical_potentials_from_elements_at_0_K_eV": {"Hf": -1.44}, "in_equilibrium_with": ["solid SrS from the Materials Project", "solid SrHf₃S₆ from our own calculations"], "adds_to_formation_energy_eV": 4.08}}, "structure": {"cell": {"a": 7.088, "b": 9.746, "c": 6.741}, "sites": [["Sr", "4c", 0.0768, 0.25, 0.4768], ["Hf", "4a", 0, 0, 0], ["S", "4c", 0.4823, 0.25, 0.5941], ["S", "8d", 0.1981, 0.548, 0.694]], "relaxed_in": "r²SCAN", "starting_structure": "a calculated one from the Materials Project"}, "ground_state": {"method": "r²SCAN", "program": "our DFT code", "energy_above_hull_meV_per_atom": 7, "magnetic_order": "none"}, "notes_on_the_results": {"notes": ["Aligned by the mean electrostatic potential, HSE06's valence-band top lies 0.35 eV below r²SCAN's, and its conduction-band bottom 0.14 eV above r²SCAN's, whose gap is 1.83 eV with the supercell's settings. These values leave out spin–orbit coupling, which narrows the ground state's gap by 0.11 eV. Unless it is said below, a deep level stays put while those edges move, so its depth changes by that edge's shift.", "The level (+4/+2) takes more than one electron at once (negative U), and there the charge +3 lies 0.24 eV higher. The level (+2/0) takes more than one electron at once (negative U), and there the charge +1 lies 0.33 eV higher. The level (0/−4) takes more than one electron at once (negative U), and there the charge −1 lies 0.52 eV higher, −2 lies 0.66 eV higher and −3 lies 0.20 eV higher with its hole self-trapped (and its self-interaction taken out).", "At a charge of −4, its 6 nearest S (at first 2.52 to 2.55 Å away) move about 0.1 Å outwards. At a charge of 0, one S atom nearby moves 2.1 Å towards the site, and then has 2 S at 2.07 to 2.11 Å. At a charge of +2, one S atom nearby moves 2.3 Å, into the empty site, and then has 2 S at 2.05 Å, while one other S atom moves 1.4 Å, and 4 atoms have between them formed 3 S–S bonds of 2.05 to 2.08 Å. At a charge of +4, one S atom nearby moves 2.2 Å, and then has 2 S at 2.09 Å, while one other S atom moves 2.2 Å, and 6 atoms have between them formed 4 S–S bonds of 2.06 to 2.13 Å.", "At a charge of −2 it or the atoms near it can rearrange, but the best such structure that was found misses being stable by 0.66 eV where it comes nearest: one S atom nearby moves 3.4 Å, into the empty site, and then has 1 S at 2.06 Å.", "At a charge of +2 the defect can capture an electron from the conduction-band bottom, which frees 1.25 eV. Its luminescence isn't settled, since with the atoms held the charge of +1 didn't stay on the defect, so these numbers are only for information. The atoms then rearrange, by 23.2 amu^½ Å in mass-weighted distance, and give 1.42 eV to phonons, which is more than that, so it gives off no light. Of that relaxation, 0.16 eV is the correction for the cell's size, mostly for the ions' polarisation beyond it. The motion and its forces are only those within the cell. An atom moves by 1.5 Å or more, so that distance is too long if a like site lies nearer. By the forces that set off that motion, the phonons' mean energy is 12 meV, and so the Huang–Rhys factor is 119. The two states' parabolas cross 0.01 eV up, which is the classical barrier to capture without light. Any error in HSE06's gap passes into these energies. This capture is at the level (+2/+1), 1.07 eV above the valence-band top and 1.25 eV below the conduction-band bottom. That isn't among the levels above, since the state at a charge of +1 misses being stable by 0.33 eV where it comes nearest. In that state, with one unpaired electron and 56% of the atoms' spin on three S, one S atom nearby moves 2.0 Å towards the site, and then has 2 S at 2.05 Å.", "With the Fermi level at the valence-band top, the formation energy is 6.16 eV at a charge of −3. By these runs that charge is never stable.", "With the Fermi level less than 0.08 eV above the valence-band top, or less than 0.52 eV below the conduction-band bottom, its energy is below zero, so it would form until it had pushed the Fermi level back.", "The remaining notes are on the crystal's structure and ground state.", "The crystal lies 7 meV per atom above another structure of this formula, one from OQMD in space group Pnma too but with its atoms arranged differently."]}, "run_times": {"this_property": ["Our DFT code, r²SCAN single point (20 atoms, 24 k-points): 33 s on 4 vCPUs (AMD EPYC).", "Our DFT code, HSE06 single point with band energies (20 atoms, 24 k-points, bands at 5 k-points): 4.3 min on 16 vCPUs (AMD EPYC).", "Our DFT code, r²SCAN single point with band energies (20 atoms, 54 k-points, bands at 4 k-points): 37 s on 4 vCPUs (AMD EPYC).", "Our DFT code, r²SCAN DFPT Γ-point phonons, permittivity and Born charges with their ground state (20 atoms, 36 k-points, further k-points of its own for the field's response): 3.1 min on 16 vCPUs (AMD EPYC).", "pydefect, finite-size charge corrections, 72 runs: 2 to 5 s each on 4 vCPUs, summing to 3.2 min.", "Its runs, timed or not, include those on the perfect crystal, and any on an element, but not those behind its hull of competing phases."]}}